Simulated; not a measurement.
{"material": "amorphous In₇₈Zn₂₂ oxide", "family": "amorphous oxide semiconductors", "design": {"base": "In", "second": "Zn", "second_percent": 22, "third": null, "third_percent": 0, "fourth": null, "fourth_percent": 0}, "nominal_atomic_percent": {"In": 32.64, "O": 58.16, "Zn": 9.21}, "method": "One cell of this glass, which learned potentials quenched from the melt and DFT then relaxed. One cell's values scatter about the glass's. Springs kept the hot anions from pairing. So fast a quench leaves more disorder than a real glass has, and the composition may really crystallise or unmix. VASP then calculated the cells in r²SCAN+rVV10 at one k-point, without spin. A cell counts as relaxed if no force is over 0.15 eV/Å. A learned potential proposes how the ions follow a strain or a field, and directions in which it slides are pinned. That can leave one cell's modulus a fifth too high. The moduli are Voigt's averages, an upper bound. Neighbours are counted within 1.32 times the cation's usual distance to its three nearest anions, and their means are over the cations. The mean bond length averages each kind of bond's median. The formation energy is from the elements' crystals and molecules, whose runs had their own cutoff and k-meshes, with no correction. The electrons' responses are plain r²SCAN's. ε∞ is from our DFT code, by perturbation theory on a 3×3×3 mesh, with the cells as VASP had relaxed them. The ions' part of κ is VASP's, with Born charges from a finite field at one k-point. The spectrum is VASP's, of independent electrons on a 3×3×3 mesh, with the empty bands raised by HSE06's shift. Tauc's line is fitted where α is 30,000 to 200,000 per cm, and no gap is given where it ends well below the cells' lowest transitions. The index is at 633 nm, from our DFT code's ε∞, with that spectrum's dispersion.", "check_against_measurements": {"summary": "Against measurements on dense films and bulk glasses of oxides and oxynitrides, this method's mean error, and its root-mean-square error in a change, were: density 1% low and 5% (45 cases); Young's modulus 18% low and 21% (29 cases); index 1% high and 3% (34 cases); dielectric constant κ 3% low and 37% (76 cases); Tauc gap 13% low and 23% (31 cases, and 1 with no value). Over amorphous materials of all sorts, they were 1% high and 2% for 50 bond lengths, and 1% high and 13% for 53 coordination numbers. No formation energy or thermal conductivity was compared. Those cases had ε∞ from VASP's finite field at one k-point, so the index and κ with our DFT code's ε∞ haven't been compared with measurements.", "properties": {"density": {"bar": "met", "least_change_taken_as_resolved": "12%"}, "Young's modulus": {"bar": "missed, with an error in a change of 21% (23% among films), against a bar of 11% and 64% for predicting no change", "least_change_taken_as_resolved": "26%"}, "refractive index": {"bar": "missed, with an error in a change of 4.1% among films, against a bar of 3.5% and 19% for predicting no change", "least_change_taken_as_resolved": "7%"}, "dielectric constant κ": {"bar": "missed, with an error in a change of 37% (45% among films), against a bar of 15% and 90% for predicting no change", "least_change_taken_as_resolved": "57%"}, "mean bond length": {"bar": "missed, with an error in a change of 2.7% among films, against a bar of 2% and 22% for predicting no change", "least_change_taken_as_resolved": "4%"}, "mean coordination number": {"bar": "missed, with an error in a change of 13% (15% among films), against a bar of 10% and 69% for predicting no change", "least_change_taken_as_resolved": "17%"}}}, "atoms_in_the_cell": {"In": 32, "O": 57, "Zn": 9}, "density_g_per_cm3": 6.657, "youngs_modulus_gpa": 110.525, "mean_coordination": 5.268, "mean_bond_length_angstrom": 2.132, "formation_energy_ev_per_atom": -1.738, "static_dielectric_constant": 16.156, "refractive_index": 2.212, "bulk_modulus_gpa": 118.792, "shear_modulus_gpa": 41.089, "electronic_dielectric_constant": 4.522, "hse06_gap_between_levels_at_gamma_ev": 2.119, "failures": [], "structure_from_the_learned_potential": {"cubic_cell_side_angstrom": 10.907, "positions_angstrom": {"In": [[7.741, 5.197, 1.609], [7.759, 2.945, 4.21], [5.676, 2.752, 1.332], [4.608, 2.067, 6.399], [3.878, 2.71, 9.289], [7.059, 6.492, 4.69], [2.571, 10.479, 6.01], [0.971, 4.88, 9.888], [3.145, 7.728, 10.329], [1.66, 0.256, 9.349], [9.396, 4.886, 7.063], [9.335, 10.125, 10.11], [10.52, 0.409, 6.786], [7.522, 1.456, 7.413], [0.231, 2.371, 4.097], [8.218, 9.069, 7.226], [5.673, 9.68, 5.056], [2.891, 7.484, 4.67], [3.595, 5.398, 7.244], [8.653, 10.754, 4.208], [1.772, 2.768, 1.299], [8.537, 8.099, 2.196], [10.671, 8.22, 4.676], [1.78, 5.997, 2.054], [8.743, 6.527, 9.786], [10.381, 5.237, 4.121], [0.641, 7.721, 7.771], [9.363, 2.336, 1.346], [1.541, 2.873, 6.896], [4.92, 10.226, 8.413], [4.264, 4.297, 3.952], [0.976, 9.776, 1.802]], "O": [[4.27, 0.564, 4.911], [1.219, 1.203, 5.54], [3.389, 9.853, 9.774], [7.992, 1.298, 2.762], [9.072, 6.95, 3.922], [8.652, 3.072, 7.961], [6.872, 6.322, 10.733], [9.443, 8.316, 8.866], [1.518, 6.911, 9.418], [3.677, 2.784, 2.506], [8.877, 1.141, 10.627], [10.17, 5.361, 8.89], [9.674, 9.677, 5.751], [5.261, 5.563, 5.546], [6.797, 7.988, 6.101], [1.071, 4.051, 3.051], [4.774, 8.395, 0.664], [2.646, 1.666, 10.581], [7.185, 10.741, 6.017], [10.105, 9.441, 2.886], [6.532, 8.938, 8.777], [1.985, 7.921, 1.249], [5.357, 0.671, 1.435], [10.229, 6.909, 6.401], [4.997, 3.916, 7.889], [7.611, 3.408, 0.677], [2.334, 6.844, 6.537], [6.183, 3.891, 3.097], [2.288, 4.085, 8.424], [0.947, 6.702, 3.819], [0.42, 10.145, 10.704], [3.043, 1.284, 7.652], [1.646, 9.199, 4.668], [4.503, 8.503, 3.903], [9.18, 3.928, 2.956], [4.24, 9.385, 6.69], [8.903, 10.9, 8.123], [6.529, 2.629, 5.883], [6.738, 6.751, 2.632], [7.204, 9.521, 3.348], [0.025, 3.943, 5.772], [7.864, 9.342, 0.573], [2.719, 10.761, 2.027], [4.943, 3.787, 10.651], [3.253, 3.581, 5.698], [10.848, 3.267, 10.894], [1.115, 9.861, 7.603], [8.122, 4.79, 5.389], [2.29, 4.761, 0.534], [4.497, 6.621, 8.853], [0.357, 1.69, 8.295], [7.364, 5.809, 8.062], [9.393, 1.596, 5.148], [9.324, 6.525, 0.962], [5.616, 1.246, 8.308], [0.259, 1.449, 2.234], [3.62, 6.086, 3.109]], "Zn": [[4.021, 10.326, 0.717], [7.042, 10.755, 1.728], [5.961, 7.27, 7.739], [4.919, 7.463, 2.355], [6.542, 4.467, 6.777], [5.79, 5.146, 9.599], [6.438, 8.236, 10.626], [9.755, 2.448, 9.423], [3.838, 0.929, 3.086]]}}, "structure_relaxed_by_dft": {"cubic_cell_side_angstrom": 10.888, "positions_angstrom": {"In": [[7.723, 5.18, 1.603], [7.744, 2.937, 4.207], [5.67, 2.748, 1.336], [4.596, 2.071, 6.382], [3.897, 2.7, 9.281], [7.035, 6.474, 4.675], [2.568, 10.463, 5.994], [0.981, 4.864, 9.875], [3.13, 7.721, 10.309], [1.655, 0.264, 9.328], [9.376, 4.892, 7.053], [9.318, 10.105, 10.093], [10.496, 0.408, 6.776], [7.5, 1.451, 7.419], [0.228, 2.352, 4.082], [8.215, 9.037, 7.216], [5.669, 9.653, 5.044], [2.893, 7.47, 4.662], [3.588, 5.389, 7.231], [8.633, 10.734, 4.202], [1.779, 2.748, 1.3], [8.523, 8.079, 2.194], [10.653, 8.2, 4.668], [1.764, 5.999, 2.04], [8.742, 6.517, 9.777], [10.363, 5.217, 4.109], [0.648, 7.716, 7.76], [9.342, 2.319, 1.341], [1.532, 2.871, 6.884], [4.91, 10.2, 8.392], [4.247, 4.298, 3.937], [0.963, 9.801, 1.818]], "O": [[4.274, 0.561, 4.908], [1.216, 1.199, 5.527], [3.37, 9.832, 9.742], [7.962, 1.295, 2.758], [9.057, 6.931, 3.916], [8.626, 3.078, 7.943], [6.87, 6.312, 10.722], [9.439, 8.298, 8.861], [1.515, 6.888, 9.399], [3.688, 2.781, 2.5], [8.853, 1.137, 10.601], [10.15, 5.325, 8.891], [9.654, 9.657, 5.739], [5.233, 5.567, 5.545], [6.795, 7.973, 6.082], [1.076, 4.025, 3.041], [4.757, 8.383, 0.65], [2.651, 1.664, 10.559], [7.164, 10.727, 6.016], [10.075, 9.432, 2.891], [6.53, 8.924, 8.751], [1.95, 7.924, 1.239], [5.347, 0.67, 1.431], [10.191, 6.908, 6.408], [4.991, 3.906, 7.877], [7.597, 3.395, 0.658], [2.317, 6.831, 6.529], [6.179, 3.905, 3.096], [2.294, 4.072, 8.413], [0.952, 6.678, 3.825], [0.417, 10.147, 10.691], [3.035, 1.266, 7.631], [1.643, 9.186, 4.648], [4.492, 8.493, 3.883], [9.166, 3.91, 2.94], [4.228, 9.345, 6.669], [8.884, 10.878, 8.108], [6.514, 2.622, 5.872], [6.729, 6.742, 2.62], [7.189, 9.493, 3.35], [0.02, 3.943, 5.772], [7.859, 9.317, 0.574], [2.708, 10.776, 2.013], [4.938, 3.796, 10.644], [3.239, 3.583, 5.685], [10.837, 3.255, 0.004], [1.11, 9.847, 7.589], [8.108, 4.78, 5.371], [2.302, 4.749, 0.539], [4.482, 6.611, 8.836], [0.354, 1.696, 8.279], [7.363, 5.809, 8.047], [9.374, 1.6, 5.142], [9.327, 6.504, 0.971], [5.598, 1.246, 8.318], [0.253, 1.411, 2.227], [3.61, 6.08, 3.089]], "Zn": [[4.005, 10.313, 0.705], [7.029, 10.722, 1.72], [5.942, 7.259, 7.715], [4.91, 7.447, 2.334], [6.542, 4.453, 6.774], [5.792, 5.143, 9.581], [6.426, 8.225, 10.601], [9.739, 2.464, 9.405], [3.858, 0.921, 3.081]]}}, "run_times": ["melt and quench on the learned potential PET-MAD-S 1.6, 5 runs (98 atoms): 2,101 to 2,844 s each on 16 vCPUs (AMD EPYC, Intel Xeon).", "melt and quench on the learned potential PET-MAD-S 1.6 (98 atoms): 6,493 s on 4 vCPUs (AMD EPYC).", "r²SCAN response to a field in our DFT code, 4 runs (98 atoms): 29 to 30 s each on one H100."]}